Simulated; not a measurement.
{"formula": "K7Nb(SO4)6", "space_group": "R-3", "property": "band gap", "method": {"name": "HSE06, without phonons or spin–orbit coupling, but for the values that name the coupling", "program": "dft"}, "notes": ["Coordinates of k are in the reciprocal axes of the conventional cell."], "values": {"band_gap_eV": 4.5, "gap_type": "direct", "valence_top_at": "zone-boundary point k = (0.5, 0.5, 0)", "conduction_bottom_at": "zone-boundary point k = (0.5, 0.5, 0)", "least_direct_gap_eV": 4.5, "band_gap_with_spin_orbit_eV": 4.46}, "structure": {"cell": {"a": 15.263, "c": 9.234}, "sites": [["K", "3a", 0, 0, 0], ["K", "18f", 0.0497, 0.447, 0.7814], ["Nb", "3b", 0, 0, 0.5], ["S", "18f", 0.0333, 0.1914, 0.7249], ["O", "18f", -0.0042, 0.7385, 0.3347], ["O", "18f", 0.0114, 0.8473, 0.1325], ["O", "18f", 0.0149, 0.9026, 0.3775], ["O", "18f", 0.0887, 0.8579, 0.7235]], "relaxed_in": "r²SCAN", "starting_structure": "a measured one from the Crystallography Open Database"}, "ground_state": {"method": "r²SCAN", "program": "dft", "energy_above_hull_meV_per_atom": 0, "band_gap_eV": 3.41, "magnetic_order": "none"}, "notes_on_the_results": {"notes": ["The conduction bands are as low at the zone-boundary point k = (0, 1, 0.5), to within 0.01 eV.", "The gap with spin–orbit coupling is HSE06's, less the 0.04 eV that the coupling takes from the gap in r²SCAN on this structure."], "on_the_method": {"known_error": "In our tests on 35 oxides of early transition metals to which it gave over 4 eV, HSE06's gap was always wider than the measured one, mostly an edge of absorption, by 1.0 eV on average."}}, "run_times": {"this_property": ["HSE06 single point (38 atoms, 2×2×2 k-mesh): 17 s on 16 vCPUs (AMD EPYC).", "r²SCAN+SOC single point with band energies (38 atoms, 3×3×3 k-mesh, with a search for the band edges over many further k-points): 30 s on 16 vCPUs (AMD EPYC).", "Together these used 13 vCPU-minutes.", "Of these, the runs added for a study of the band edges with spin–orbit coupling (methods run: r²SCAN+SOC) used 8.0 vCPU-minutes.", "A calculation may also rest on runs that weren't added for it."]}}